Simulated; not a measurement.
{"formula": "Sc2Ir3Al", "space_group": "P6_3/mmc", "property": "plasma frequency and Fermi velocity", "method": {"name": "r²SCAN", "program": "The DFT code and BoltzTraP2 26.3.1", "known_error": "In our tests on 28 metals, its plasma frequencies missed the measured ones by 13% in the median and were mostly too high, most of all in the magnets Fe and FeSn, at 1.7 and 2.6 times the measured."}, "notes": ["BoltzTraP2 interpolated the bands from 95 irreducible k-points. The sums over the Fermi surface are at 300 K, without spin–orbit coupling. The plasma frequency is Drude's, unscreened. All electrons are taken to have one mean free path λ, which isn't calculated. Correlations that make electrons heavier are left out."], "caution": "The crystal's structure or ground state is in some doubt; see the notes after the results.", "structure": {"cell": {"a": 5.419, "c": 7.676}, "sites": [["Sc", "4f", "1/3", "2/3", 0.0599], ["Ir", "6h", 0.8291, 0.6582, 0.25], ["Al", "2a", 0, 0, 0]], "relaxed_in": "r²SCAN", "starting_structure": "a calculated one from the Open Quantum Materials Database"}, "values": {"plasma_frequency_eV": 2.7, "rms_fermi_velocity_1e5_m_per_s": 3.43, "resistivity_times_mean_free_path_1e-16_ohm_m2": 24.7, "lowest_plasma_frequency_eV": 2.61, "highest_plasma_frequency_eV": 2.87, "resistivity_times_mean_free_path_along_best_axis_1e-16_ohm_m2": 23.1, "resistivity_times_mean_free_path_along_worst_axis_1e-16_ohm_m2": 25.7}, "ground_state": {"method": "r²SCAN", "program": "dft", "energy_above_hull_meV_per_atom": 84, "magnetic_order": "none"}, "notes_on_the_results": {"notes": ["The plasma frequency is 2.61 eV in the ab plane and 2.87 along c, with a root mean square of 2.70. On their own k-mesh, these sums have 0.38 states per eV and atom at the Fermi level.", "The resistivity times λ is 25.7 × 10⁻¹⁶ Ω m² in the ab plane and 23.1 along c, with a harmonic mean of 24.7.", "The remaining notes are on the crystal's structure and ground state.", "Another structure of this formula, one from Alexandria in space group Cmmm, lies 55 meV per atom below the crystal."]}, "run_times": {"this_property": ["r²SCAN single point with band energies (12 atoms, 320 k-points, bands at 48 k-points): 34 s on 4 vCPUs (Intel Xeon).", "r²SCAN single point with band energies, 2 runs (12 atoms, 320 k-points): 11 s (bands at 95 k-points) and 14 s (bands at 320 k-points) on 16 vCPUs (Intel Xeon).", "BoltzTraP2, band interpolation and Boltzmann transport, 2 runs (12 atoms): 4 s (10 bands, 48 irreducible k-points) and 5 s (8 bands, 95 irreducible k-points) on 4 vCPUs (AMD EPYC).", "Together these used 9.5 vCPU-minutes."]}}